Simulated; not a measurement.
{"formula": "K2Sc2USe6", "space_group": "C2/m", "property": "electric field gradients and quadrupole couplings", "method": {"name": "r²SCAN+rVV10", "program": "dft", "known_error": "In our tests on 74 crystals, none a known magnet or with a U, 83 quadrupole couplings lay typically 10% from the measured ones, but small ones can be far off, and in four salts with nearly degenerate d orbitals Fe's Mössbauer splittings were mostly 1.6 to 3 times too large."}, "notes": ["The gradients are for atoms at rest. Vzz is the tensor's principal value of largest size. A coupling is the size of eQVzz/h, for the isotope's tabulated quadrupole moment Q (Stone, IAEA, INDC(NDS)-0833, 2021). A site's number counts its element's sites in the structure's order.", "Spin–orbit coupling is left out, which can move the gradients at and beside U. In our tests it moved some heavy elements' by next to nothing, and Bi's in Bi₂Se₃ by over half.", "The gradients are those of the magnetic state, whose order, uneven filling of the orbitals or slight distortion can give a site a gradient or an asymmetry that the structure's symmetry forbids. Where it makes a site's atoms differ, the largest is given. An NQR line leaves out the hyperfine field of that order, which would split it.", "The remaining notes are on the crystal's structure and ground state.", "A partly filled 5f shell has several states in r²SCAN, and a calculation can end in one that is up to 0.1 eV per atom above the lowest, with another gap and another ranking of the magnetic orders.", "The ground state's moments on uranium are the spins alone, without the orbital moments that spin–orbit coupling brings. The real moments on uranium, and their order, may be quite different, or they may vanish.", "r²SCAN puts the filled 5f levels of uranium too high and the empty ones too low, so the real gap may be much wider than r²SCAN's.", "With spin–orbit coupling a gap in r²SCAN+rVV10 is usually too narrow, so it needn't be nearer the real one than the gap without.", "r²SCAN+rVV10 can choose the wrong magnetic order, or give one to a crystal that really has none."], "caution": "The crystal's structure or ground state is in some doubt; see the notes after the results.", "structure": {"cell": {"a": 6.931, "b": 11.984, "c": 7.996, "beta": 106.4}, "sites": [["K", "4g", 0, 0.1649, 0], ["Sc", "4h", 0, 0.334, 0.5], ["U", "2c", 0, 0, 0.5], ["Se", "4i", 0.2817, 0, 0.3011], ["Se", "8j", 0.2374, 0.1715, 0.6978]], "relaxed_in": "r²SCAN+rVV10", "starting_structure": "a calculated one from the Alexandria database"}, "values": {"sites": {"K": {"Vzz_1e21_V_per_m2": -1.63, "asymmetry": 0.06, "isotope": "39K", "quadrupole_coupling_size_MHz": 2.38, "highest_NQR_line_MHz": 1.19}, "Sc": {"Vzz_1e21_V_per_m2": 0.124, "asymmetry": 0.72, "Vzz_axis": "at 61° to its shortest bond (to Se)", "isotope": "45Sc", "quadrupole_coupling_size_MHz": 0.658, "highest_NQR_line_MHz": 0.133}, "U": {"Vzz_1e21_V_per_m2": null}, "Se1": {"Vzz_1e21_V_per_m2": -3.62, "asymmetry": 0.5}, "Se2": {"Vzz_1e21_V_per_m2": -3.49, "asymmetry": 0.54}}}, "ground_state": {"method": "r²SCAN+rVV10", "program": "dft", "energy_above_hull_meV_per_atom": 2, "magnetic_order": "antiferromagnetic", "kind_of_order_is_decided_in_this_method": false}, "notes_on_the_results": {"notes": ["In 10²¹ V/m², Vzz comes out as +9.4 (asymmetry 0.13) at U. That isn't given as a value, since the f shell may be partly filled, and this calculation can't be relied on for which of its orbitals are filled.", "The remaining notes are on the crystal's structure and ground state.", "The magnetic order is undecided, since the orders that were compared may have ended in different structures or states.", "The ground state's band edges weren't searched for again with spin–orbit coupling, so its gap with that may be too wide."]}, "run_times": {"this_property": ["r²SCAN+rVV10 single point with electric field gradients, with its SCF unconverged (22 atoms, 72 k-points, spin-polarised): 18 min on 16 vCPUs (Intel Xeon).", "r²SCAN+rVV10 single point with electric field gradients (22 atoms, 72 k-points, spin-polarised): 6.8 min on 32 vCPUs (AMD EPYC).", "Together these used 8.4 vCPU-hours."]}}